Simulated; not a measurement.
{"formula": "Sc2Ti2O7", "space_group": "C2/m", "property": "lattice thermal conductivity", "of": {"temperature_K": 600}, "method": {"name": "the phonons' Boltzmann equation with three-phonon, four-phonon and isotope scattering, and wave-like tunnelling between branches, on forces from r²SCAN", "program": "The DFT code, phono3py 4.13 and FourPhonon 1.3, with our own scripts for the force constants", "known_error": "In our test of r²SCAN near 300 K on 7 crystals with such strongly damped phonons, it was typically a factor of 1.4 from the measured value, and mostly too low."}, "notes": ["The crystal is taken as perfectly ordered, and any mixing of its elements on one kind of site, as in a solid solution, would usually lower the conductivity, and greatly if their masses differ widely.", "The conductivity is a mean over directions, for the perfect lattice as it is at 0 K, whether or not that survives to this temperature.", "The force constants were fitted to the forces in 128 randomly displaced supercells, with Born charges found by perturbation theory with r²SCAN.", "The strongest bonds set the cubic forces' share, which says little of a loosely held atom.", "The carriers' medians are weighted by the heat that each mode carries, and that of the free path needn't be the product of the other two. These medians follow whichever modes still carry the heat, so more scattering can raise them.", "Branches are counted from the lowest at each wavevector.", "The phonons' mesh has 810 wavevectors, and a listed mode's share of the heat is that of all its equivalent wavevectors together. The modes nearest Γ also stand for the longer waves that the mesh misses, so their shares, and those of the lowest frequencies, depend on the mesh. The four-phonon rates are sampled at random, so the lifetime and share of a mode that is scattered mostly that way can be far off.", "Tunnelling between branches is in the conductivity, and is left out of the shares of the heat and of the medians.", "The grains' walls are taken to scatter every phonon. The values by axis within one grain have the bulk crystal's tunnelling.", "An element's sites are numbered in the order in which the structure lists them.", "Wavevectors q are in the reciprocal axes of the conventional cell.", "The remaining notes are on the crystal's structure and ground state.", "In a wide-gap oxide of Ti, V, Nb, Ta, Mo or W, the gap in r²SCAN is typically 0 to 15% below the measured edge of absorption, by our tests."], "caution": "Some of these results are doubtful; see the notes after them.", "values": {"conductivity_W_per_m_K": 3.6, "conductivity_by_axis_W_per_m_K": {"a": 4.0, "b": 3.3, "c": 3.4}, "isotopically_pure_conductivity_W_per_m_K": 3.6, "conductivity_in_100_nm_grains_W_per_m_K": 3.0, "conductivity_by_axis_within_one_100_nm_grain_W_per_m_K": {"a": 3.5, "b": 2.8, "c": 2.8}, "frequency_below_which_heat_is_carried_in_100_nm_grains_cm-1": {"50%": 87, "90%": 436}, "percent_of_heat_by_the_lowest_three_branches_in_100_nm_grains": 64, "lattice_thermal_diffusivity_mm2_per_s": 1.2, "isochoric_heat_capacity_MJ_per_m3_K": 2.9, "heat_carriers": {"median_free_path_nm": 15, "median_speed_km_per_s": 3.6, "median_lifetime_ps": 3.5, "percent_of_heat_capacity_that_carries_half_the_heat": 0.69}, "frequency_below_which_heat_is_carried_cm-1": {"50%": 76, "90%": 376}, "percent_of_heat_by_frequency_cm-1": {"0 to 100": 65, "100 to 200": 16, "200 to 300": 6, "300 to 400": 4, "400 to 500": 3, "500 to 600": 1, "600 to 700": 1, "over 700": 4}, "percent_of_heat_by_branch": {"1": 30, "2": 25, "3": 17, "4": 3, "5": 1, "6": 2, "7 to 33": 22}, "modes_that_carry_the_most_heat": [{"branch": 1, "at": "q = (0, 1/5, 1/9)", "equivalent_wavevectors": 4, "frequency_cm-1": 34, "speed_km_per_s": 3.6, "lifetime_ps": 24, "percent_of_heat": 2.6}, {"branch": 3, "at": "q = (1/9, 1/5, 0)", "equivalent_wavevectors": 4, "frequency_cm-1": 76, "speed_km_per_s": 7.7, "lifetime_ps": 4.6, "percent_of_heat": 2.3}, {"branch": 3, "at": "q = (0, 0, 1/9)", "equivalent_wavevectors": 2, "frequency_cm-1": 57, "speed_km_per_s": 7.6, "lifetime_ps": 6.9, "percent_of_heat": 2.0}, {"branch": 1, "at": "q = (1/9, 0, 0)", "equivalent_wavevectors": 2, "frequency_cm-1": 24, "speed_km_per_s": 4.1, "lifetime_ps": 30, "percent_of_heat": 2.0}, {"branch": 1, "at": "q = (1/9, 1/5, 0)", "equivalent_wavevectors": 4, "frequency_cm-1": 31, "speed_km_per_s": 3.7, "lifetime_ps": 17, "percent_of_heat": 1.9}, {"branch": 3, "at": "q = (1/9, 0, 0)", "equivalent_wavevectors": 2, "frequency_cm-1": 54, "speed_km_per_s": 9.0, "lifetime_ps": 6.2, "percent_of_heat": 1.9}, {"branch": 2, "at": "q = (0, 1/5, 0)", "equivalent_wavevectors": 2, "frequency_cm-1": 31, "speed_km_per_s": 4.1, "lifetime_ps": 20, "percent_of_heat": 1.9}, {"branch": 2, "at": "q = (0, 0, 1/9)", "equivalent_wavevectors": 2, "frequency_cm-1": 30, "speed_km_per_s": 4.2, "lifetime_ps": 20, "percent_of_heat": 1.8}], "heat_capacity_weighted_anharmonic_linewidth_percent_of_frequency": 6.7, "cubic_forces_at_classical_thermal_displacements_percent_of_harmonic": 21, "four_phonon_percent_of_heat_carrying_phonons_scattering": 21, "tunnelling_percent_of_conductivity": 24}, "structure": {"cell": {"a": 6.364, "b": 8.892, "c": 5.171, "beta": 100.38}, "sites": [["Sc", "4g", 0, 0.3126, 0], ["Ti", "4i", 0.2542, 0, 0.395], ["O", "2c", 0, 0, 0.5], ["O", "4i", 0.4318, 0, 0.7315], ["O", "8j", 0.2288, 0.1724, 0.1996]], "relaxed_in": "r²SCAN", "starting_structure": "a calculated one from the Materials Project"}, "ground_state": {"method": "r²SCAN", "program": "dft", "energy_above_hull_meV_per_atom": 10, "magnetic_order": "none"}, "notes_on_the_results": {"notes": ["The conductivity would be 26% higher without four-phonon scattering, and unchanged in the relaxation-time approximation.", "Our own correction for the longest sound waves, which phono3py's mesh samples poorly, gives 11% of the conductivity.", "Tunnelling isn't calculated again for the mean values without four-phonon scattering, with one isotope of each element and in grains, but is held at 0.87 W/(m K).", "By the fitted force constants, the lowest optical mode at Γ is 103 cm⁻¹, with 75% of its kinetic energy on O (75% on O3) and 23% on Ti; and the lowest mode of the waves that double the cell, at q = (0, 0, 1/2), is 75 cm⁻¹, with 82% of its kinetic energy on O (64% on O3 and 18% on O1) and 17% on Ti.", "At 600 K its phonons are strongly damped. Heat then also shifts their frequencies, which is left out, and can change the value by a third or more.", "A separate calculation of its harmonic spectrum, by frozen waves, found no imaginary mode at its own wavevectors."]}, "run_times": {"this_property": ["Drawing of randomly displaced supercells: 2 s on 4 vCPUs (AMD EPYC).", "r²SCAN single point, 13 runs: from 7 s to 15 s (both of those: 55 atoms, 2×2×2 k-mesh) on 16 vCPUs, summing to 2.0 min.", "r²SCAN single point, 119 runs: from 5 s (33 atoms, 6 k-points) to 2.1 min (55 atoms, 9 k-points) on 4 vCPUs, summing to 47 min.", "r²SCAN DFPT permittivity and Born charges with their ground state (11 atoms, 75 k-points, further k-points of its own for the field's response): 5 s on 16 vCPUs (AMD EPYC).", "phono3py and FourPhonon, phonon Boltzmann transport with three-phonon scattering and randomly sampled four-phonon processes, after a fit of force constants to given forces (11 atoms, 810 three-phonon q-points): 6.2 min on 16 vCPUs (Intel Xeon).", "Together these used 5.3 vCPU-hours."]}}